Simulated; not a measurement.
{"formula": "LaAg8Zn4", "space_group": "I4/mmm", "property": "relaxed structure and formation energy", "method": {"name": "r²SCAN", "program": "dft", "known_error": "On alloys and other crystals with few anions or none in our tests, it missed measured formation enthalpies by 0.05 eV per atom and volumes by 1.5% on average. Its competing phases and elements may have used any of our builds. Put on one zero, their energies agreed within 0.13 meV per atom in nine of ten, but about one magnetic run in fifty ended in another state."}, "notes": ["A learned potential took the relaxation's first steps, and DFT finished it. No distortion of lower symmetry was looked for, except any that an order of spins or orbitals brings, so the crystal may be unstable against one.", "The hull is built from a list of measured and predicted phases of these elements, in the same method. Most of those were relaxed by a learned potential and then loosely by DFT, which in a few left the potential's cell as it was.", "In our tests the cohesive energies of 22 transition metals missed by 0.4 eV per atom on average, and a compound carries its elements' errors in proportion.", "The states at the Fermi level are averaged over about 0.1 eV.", "A label such as Ag1 counts that element's sites, in the structure's order.", "The formation energy is relative to double hcp La, fcc Ag and hcp Zn.", "Our list of phases has no other structure of this formula, so none was compared."], "structure": {"cell": {"a": 9.413, "c": 5.205}, "sites": [["La", "2a", 0, 0, 0], ["Ag", "8i", 0.3505, 0, 0], ["Ag", "8j", 0.28, 0.5, 0], ["Zn", "8f", 0.25, 0.25, 0.25]], "relaxed_in": "r²SCAN", "before_relaxation": {"source": "a calculated one from the Open Quantum Materials Database", "space_group": "I4/mmm", "cell": {"a": 9.512, "c": 5.29}, "sites": [["La", "2a", 0, 0, 0], ["Ag", "8i", 0.3486, 0, 0], ["Ag", "8j", 0.2813, 0.5, 0], ["Zn", "8f", 0.25, 0.25, 0.25]]}}, "values": {"formation_energy_eV_per_atom": -0.158, "energy_above_hull_meV_per_atom": 0, "cohesive_energy_eV_per_atom": 2.68, "band_gap_eV": 0.0, "states_at_fermi_level_per_eV_per_atom": 0.36, "unenhanced_sommerfeld_coefficient_mJ_per_K2_per_mol_of_atoms": 0.85, "density_g_per_cm3": 9.1, "volume_Å3_per_atom": 17.74, "magnetic_order": "none", "dimensions_of_bonding": 3, "is_polar": false, "nearest_neighbours_Å": {"Zn–Zn": 2.6, "Ag–Zn": 2.7, "Ag–Ag": 2.81, "La–Ag": 3.3}, "neighbours": {"La": "12 Ag (4 at 3.30 and 8 at 3.33 Å) and 8 Zn at 3.57 Å", "Ag1": "9 Ag at 2.81 to 3.28 Å, 4 Zn at 2.85 Å and 1 La at 3.30 Å", "Ag2": "4 Zn at 2.70 Å, 6 Ag (2 at 2.88, 2 at 2.93 and 2 at 2.99 Å) and 2 La at 3.33 Å [distorted icosahedron]", "Zn": "2 Zn at 2.60 Å, 8 Ag (4 at 2.70 and 4 at 2.85 Å) and 2 La at 3.57 Å [icosahedron]"}, "lowest_mixture_of_other_formulas": [{"formula": "LaAg9Zn3", "space_group": "C2/m", "share_of_atoms": 0.778, "formation_energy_eV_per_atom": -0.137, "structure_is_from": "Alexandria"}, {"formula": "La2Ag2Zn15", "space_group": "R-3m", "share_of_atoms": 0.162, "formation_energy_eV_per_atom": -0.282, "structure_is_from": "Alexandria"}, {"formula": "Ag", "share_of_atoms": 0.06}], "energy_above_that_mixture_meV_per_atom": -5}, "notes_on_the_results": {"notes": ["The relaxed crystal is itself among the listed phases, one from OQMD.", "No lower state came from starting with parallel spins."]}, "run_times": {"relaxation_and_ground_state": ["The learned potential PET-MAD, first guess at the structure, which DFT may not use (13 atoms): 14 s on 4 vCPUs (Intel Xeon).", "r²SCAN single point, 5 runs (13 atoms): from 11 s (160 k-points, light settings) to 32 s (45 k-points, spin-polarised) on 4 vCPUs (Intel Xeon), summing to 2.0 min.", "r²SCAN relaxation, 2 runs (13 atoms): 10 s (160 k-points, 6 steps) and 18 s (384 k-points, 4 steps) on 16 vCPUs (Intel Xeon).", "r²SCAN single point with band energies (13 atoms, 180 k-points, bands at 129 k-points): 16 s on 16 vCPUs (Intel Xeon).", "Together these used 21 vCPU-minutes."]}}